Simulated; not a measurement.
{"series": "H crossing amorphous Ti–Si–N with 43 to 50% N", "what_changes": "the share of Si", "about": "These values are gathered from the members' own records, and the series may have further members that aren't given here. A pair of members is compared in the methods that have both. The methods disagree on it if two put it in opposite orders, each by more than any stated margin, and it's otherwise too close to tell if one is within that margin. Signs are counted likewise. A percentage is null where the mean size is within the margin. Agreement between methods doesn't show that they're right.", "quantities": [{"quantity": "the solution energy at a cell's lowest site, from the element's gas (or diamond, or α-boron), in eV", "methods_and_checks": ["Plane-wave PAW DFT in VASP 6.6.1, as means over periodic cells of 100 to 120 atoms that learned potentials quenched. The learned potential PET-MAD-S 1.6 mapped the guest's sites and hops. r²SCAN chose among them, and relaxed the lowest site and the highest saddle. PBEsol and RPBE are single points on those structures, scaled to their own volumes of the host, and may themselves prefer others. No value includes vibrations, and the search can miss a lower site or chain. Between the cells of one glass, the activation energy of diffusion has a standard deviation of about 15%. The solution energy's is 0.06 eV for H in alloys and 0.2 eV in nitrides and carbides (of a typical 0.4 eV), 0.2 to 0.3 eV for N, O and F (about 10%), 0.3 to 0.4 eV for B, C and Cl (35 to 50%), and 0.2, 0.45 and 0.7 eV for He, S and Ar (about 20%). Br's is 0.7 eV, as large as its typical value. A smaller difference between two hosts may be chance. This sort of case hasn't been checked against measurements. For H in metallic glasses, the same calculation mostly gave barriers that were too high, by 30 to 80%, and too low a D."], "members": [{"member": "amorphous TiN", "r²SCAN": -0.71, "PBEsol": -0.76, "RPBE": -0.46}, {"member": "amorphous Ti₄₂Si₈N₅₀", "note": "Its record lists doubts.", "r²SCAN": -0.65, "PBEsol": -0.65, "RPBE": -0.4}, {"member": "amorphous Ti₃₅Si₂₂N₄₃", "r²SCAN": -0.38, "PBEsol": -0.44, "RPBE": -0.18}], "agreement": {"margin": 0.05, "all methods": {"on_each_member's_sign": {"agree": 3, "disagree": 0}, "on_each_pair's_order": {"agree": 3, "disagree": 0}}, "PBEsol against r²SCAN": {"on_each_member's_sign": {"agree": 3, "disagree": 0}, "on_each_pair's_order": {"agree": 3, "disagree": 0}, "mean_difference": -0.0367, "mean_absolute_difference_as_percent_of_the_mean_size": 6.3, "mean_absolute_difference_in_changes_between_members_as_percent_of_their_mean_size": 18.2}, "RPBE against r²SCAN": {"on_each_member's_sign": {"agree": 3, "disagree": 0}, "on_each_pair's_order": {"agree": 3, "disagree": 0}, "mean_difference": 0.233, "mean_absolute_difference_as_percent_of_the_mean_size": 40.2, "mean_absolute_difference_in_changes_between_members_as_percent_of_their_mean_size": 15.2}}}, {"quantity": "the activation energy of permeation: the highest saddle on the lowest endless chain, from the element's gas (or diamond, or α-boron), in eV", "methods_and_checks": ["Plane-wave PAW DFT in VASP 6.6.1, as means over periodic cells of 100 to 120 atoms that learned potentials quenched. The learned potential PET-MAD-S 1.6 mapped the guest's sites and hops. r²SCAN chose among them, and relaxed the lowest site and the highest saddle. PBEsol and RPBE are single points on those structures, scaled to their own volumes of the host, and may themselves prefer others. No value includes vibrations, and the search can miss a lower site or chain. Between the cells of one glass, the activation energy of diffusion has a standard deviation of about 15%. The solution energy's is 0.06 eV for H in alloys and 0.2 eV in nitrides and carbides (of a typical 0.4 eV), 0.2 to 0.3 eV for N, O and F (about 10%), 0.3 to 0.4 eV for B, C and Cl (35 to 50%), and 0.2, 0.45 and 0.7 eV for He, S and Ar (about 20%). Br's is 0.7 eV, as large as its typical value. A smaller difference between two hosts may be chance. This sort of case hasn't been checked against measurements. For H in metallic glasses, the same calculation mostly gave barriers that were too high, by 30 to 80%, and too low a D."], "members": [{"member": "amorphous TiN", "r²SCAN": 1.3, "PBEsol": 1.01, "RPBE": 1.4}, {"member": "amorphous Ti₄₂Si₈N₅₀", "note": "Its record lists doubts.", "r²SCAN": 1.21, "PBEsol": 0.98, "RPBE": 1.29}, {"member": "amorphous Ti₃₅Si₂₂N₄₃", "r²SCAN": 1.07, "PBEsol": 0.83, "RPBE": 1.17}], "agreement": {"margin": 0.05, "all methods": {"on_each_member's_sign": {"agree": 3, "disagree": 0}, "on_each_pair's_order": {"agree": 2, "disagree": 0, "too_close_to_tell": 1}}, "PBEsol against r²SCAN": {"on_each_member's_sign": {"agree": 3, "disagree": 0}, "on_each_pair's_order": {"agree": 2, "disagree": 0, "too_close_to_tell": 1}, "mean_difference": -0.253, "mean_absolute_difference_as_percent_of_the_mean_size": 21.2, "mean_absolute_difference_in_changes_between_members_as_percent_of_their_mean_size": 26.1}, "RPBE against r²SCAN": {"on_each_member's_sign": {"agree": 3, "disagree": 0}, "on_each_pair's_order": {"agree": 3, "disagree": 0}, "mean_difference": 0.0933, "mean_absolute_difference_as_percent_of_the_mean_size": 7.8, "mean_absolute_difference_in_changes_between_members_as_percent_of_their_mean_size": 8.7}}}, {"quantity": "the activation energy of diffusion: the highest saddle on the lowest endless chain, over the lowest site, in eV", "methods_and_checks": ["Plane-wave PAW DFT in VASP 6.6.1, as means over periodic cells of 100 to 120 atoms that learned potentials quenched. The learned potential PET-MAD-S 1.6 mapped the guest's sites and hops. r²SCAN chose among them, and relaxed the lowest site and the highest saddle. PBEsol and RPBE are single points on those structures, scaled to their own volumes of the host, and may themselves prefer others. No value includes vibrations, and the search can miss a lower site or chain. Between the cells of one glass, the activation energy of diffusion has a standard deviation of about 15%. The solution energy's is 0.06 eV for H in alloys and 0.2 eV in nitrides and carbides (of a typical 0.4 eV), 0.2 to 0.3 eV for N, O and F (about 10%), 0.3 to 0.4 eV for B, C and Cl (35 to 50%), and 0.2, 0.45 and 0.7 eV for He, S and Ar (about 20%). Br's is 0.7 eV, as large as its typical value. A smaller difference between two hosts may be chance. This sort of case hasn't been checked against measurements. For H in metallic glasses, the same calculation mostly gave barriers that were too high, by 30 to 80%, and too low a D."], "members": [{"member": "amorphous TiN", "r²SCAN": 2.01, "PBEsol": 1.77, "RPBE": 1.87}, {"member": "amorphous Ti₄₂Si₈N₅₀", "note": "Its record lists doubts.", "r²SCAN": 1.86, "PBEsol": 1.63, "RPBE": 1.69}, {"member": "amorphous Ti₃₅Si₂₂N₄₃", "r²SCAN": 1.45, "PBEsol": 1.27, "RPBE": 1.35}], "agreement": {"margin": 0.05, "all methods": {"on_each_member's_sign": {"agree": 3, "disagree": 0}, "on_each_pair's_order": {"agree": 3, "disagree": 0}}, "PBEsol against r²SCAN": {"on_each_member's_sign": {"agree": 3, "disagree": 0}, "on_each_pair's_order": {"agree": 3, "disagree": 0}, "mean_difference": -0.217, "mean_absolute_difference_as_percent_of_the_mean_size": 12.2, "mean_absolute_difference_in_changes_between_members_as_percent_of_their_mean_size": 10.7}, "RPBE against r²SCAN": {"on_each_member's_sign": {"agree": 3, "disagree": 0}, "on_each_pair's_order": {"agree": 3, "disagree": 0}, "mean_difference": -0.137, "mean_absolute_difference_as_percent_of_the_mean_size": 7.7, "mean_absolute_difference_in_changes_between_members_as_percent_of_their_mean_size": 12.5}}}]}